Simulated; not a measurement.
{"material": "amorphous SiO₂/largely crystalline HfO₂ with an oxide layer of 75% Be and 25% Ce", "family": "dipole layers between amorphous silica and largely crystalline hafnia", "design": {"dopant": "Be", "codopant": "Ce", "share": 25}, "added_cations_1e14_per_cm2": {"Be": 5.44, "Ce": 1.81}, "method": "Learned potentials made this structure. NEP89 quenched the two films, and PET-MAD relaxed them, and then, with every mass set to 25 u, melted the middle of the stack at 5000 K, held it at 3200 K for 4.5 ps, cooled it to 1400 K in 9 ps and then to 100 K, and relaxed it. r²SCAN at 500 eV (PAW, Γ point, dipole correction) then relaxed it for up to 12 steps, towards 0.12 eV/Å. Atoms tagged 0 stayed where the potentials put them, and those tagged 2 moved as one body. The undoped stacks' and crystalline oxides' values were calculated beforehand in the DFT code, with the same PAW files. A threshold shift is the vacuum step of a blank, which is the same stack with a layer of HfO₂, less this stack's.", "check_against_measurements": "This method missed its check: for six elements, differences between mean shifts were 0.32 V off, where 0.25 was allowed and predicting no change gives 0.44. That supports a large change's direction, and not its size. The other quantities are unchecked. No measured shift was compared for Be. No measured shift was compared for Ce.", "limits": "There is no silicon channel, gate metal or fixed charge, and the layer was put at the interface by hand. The potentials have no explicit long-range electrostatics. PET-MAD's energies favour large dipoles more than r²SCAN's do, so it probably exaggerates differences between layers. The slab's free faces can set its gap. The melt's height is fixed by an assumed volume for each oxide, which the added thickness mostly repeats.", "note": "This is one small glass. Its step scatters from glass to glass by 0.6 to 1.2 V, depending on the layer, so only the mean of many is a prediction. A state's shares are as the DFT code divides it among the atoms, and another division would give other shares.", "zero_of_the_shifts": "The blank only adds HfO₂ to HfO₂, which should shift nothing, yet its vacuum step lies 0.26 ± 0.05 V from that of the stack with no layer, for an unknown cause. So the zero of these shifts is unsure by about that much, and those from the blank were mostly more negative than the measured ones. This layer's mean shift is negative from the blank and positive from the stack with no layer, so the calculation doesn't show which way it moves a threshold.", "threshold_shift_of_all_cells_V": {"mean": -0.1, "standard_error": 0.067, "cells": 124, "mean_from_the_stack_with_no_layer": 0.153}, "r2SCAN": {"vacuum_step_hafnia_less_silica_eV": -1.712, "slab_gap_eV": 0.753, "highest_filled_state_shares": {"O": 0.93, "Si": 0.07, "Hf": 0.0, "Be": 0.0, "Ce": 0.0}, "lowest_empty_state_shares": {"O": 0.03, "Si": 0.0, "Hf": 0.0, "Be": 0.0, "Ce": 0.97}, "threshold_shift_V": 0.828, "largest_force_left_eV_per_angstrom": 0.099, "dopants": {"Be": {"effective_coordination_number": 3.09, "oxygen_bond_angstrom": 1.576, "share_of_its_oxygens_on_Si": 0.53, "share_of_its_oxygens_on_Hf": 0.68}, "Ce": {"effective_coordination_number": 5.31, "oxygen_bond_angstrom": 2.245, "share_of_its_oxygens_on_Si": 0.18, "share_of_its_oxygens_on_Hf": 0.82}}, "Si_O_Si_bridges": 40, "oxygens_on_one_Si": 15, "O_O_bonds": 0}, "structure_from_the_learned_potentials": {"cell_angstrom": [10.5, 10.5, 28.0], "elements": "O Si O O O O Si O O O Si O O Si O O Si Si Si O O Si O O O Si Si O Si O O O Si O O Si Si O O Si O Si O Si O O O O Si Si O O Si O O Si O O Si O O O O O O O Si O O O Si O O O Hf O O O O O Hf O O Hf O O Hf O O O Hf O O O Hf O O O Hf O Hf O O O O O O O O O O O Hf O O Hf Hf Hf O O Hf O O Hf Hf Hf Hf Hf Hf Hf O O O Hf Hf Hf O O O O O O Hf O O Be O Be O O O Be O Ce O Be O Be Ce O Be O", "tags": "010010001011001101110100101100110100100110001000000100100001011101101111112212221112112212212112212111222112122222112122222121222111111121111212111111111111111111", "positions_angstrom": [[7.891, 5.193, 6.313], [9.368, 1.858, 10.393], [6.822, 0.282, 8.043], [1.609, 0.13, 7.994], [1.818, 1.604, 10.278], [0.536, 1.276, 5.872], [8.693, 3.921, 6.978], [8.406, 7.182, 8.015], [8.734, 8.236, 11.992], [0.491, 7.145, 7.907], [9.015, 4.598, 10.087], [7.861, 1.865, 9.816], [2.058, 3.404, 5.363], [9.74, 7.282, 8.953], [9.686, 6.081, 10.064], [6.976, 8.909, 10.059], [4.563, 2.6, 8.252], [2.498, 7.37, 11.345], [4.385, 5.539, 13.19], [7.597, 4.562, 10.826], [5.439, 8.671, 7.746], [10.259, 8.52, 11.557], [3.94, 5.146, 5.225], [1.858, 6.798, 5.634], [5.506, 4.635, 12.504], [4.308, 0.776, 5.923], [6.96, 5.284, 12.1], [0.941, 7.384, 11.809], [6.03, 9.64, 8.897], [7.02, 7.79, 5.84], [6.394, 9.034, 12.836], [3.634, 0.834, 11.859], [7.302, 1.797, 8.309], [10.12, 8.591, 9.906], [4.41, 7.724, 5.479], [0.564, 7.515, 6.311], [10.372, 4.994, 16.443], [9.622, 7.086, 5.683], [4.414, 2.258, 5.175], [3.141, 2.203, 11.042], [0.221, 9.573, 12.807], [1.221, 1.483, 8.796], [6.127, 2.892, 8.35], [3.434, 6.524, 5.961], [2.938, 3.45, 11.998], [3.928, 3.719, 7.297], [5.436, 10.142, 5.566], [4.317, 1.161, 7.515], [8.194, 6.815, 6.434], [3.628, 3.622, 5.708], [8.135, 2.38, 7.025], [5.083, 5.472, 9.654], [0.884, 2.815, 6.293], [3.536, 6.479, 7.57], [10.143, 1.352, 9.055], [1.424, 10.497, 6.372], [8.848, 4.271, 8.538], [2.868, 0.084, 5.635], [5.616, 8.594, 6.13], [9.885, 3.39, 10.732], [0.703, 9.109, 6.053], [6.613, 6.803, 11.655], [9.446, 0.898, 11.625], [4.798, 10.173, 9.748], [10.112, 3.799, 6.204], [4.029, 2.616, 9.758], [3.866, 6.145, 9.066], [1.507, 2.741, 7.809], [3.503, 6.555, 12.286], [8.939, 5.372, 17.153], [7.146, 8.317, 11.574], [2.618, 6.766, 9.859], [7.954, 5.197, 13.349], [6.623, 6.205, 19.113], [10.115, 0.625, 21.296], [8.368, 10.009, 21.009], [2.094, 0.106, 15.271], [6.616, 9.687, 22.821], [8.366, 7.285, 20.817], [8.363, 2.036, 20.81], [10.339, 7.961, 15.129], [8.301, 8.936, 18.298], [7.143, 9.985, 15.543], [4.864, 8.54, 22.398], [10.131, 6.312, 19.265], [8.352, 7.499, 14.674], [1.364, 8.541, 22.402], [1.364, 4.763, 21.012], [6.648, 0.763, 19.167], [4.864, 10.01, 21.006], [8.364, 3.286, 22.396], [1.787, 2.454, 14.093], [8.365, 4.76, 21.009], [3.079, 6.059, 19.151], [8.406, 6.853, 18.4], [3.116, 1.994, 22.765], [3.119, 7.245, 22.774], [6.331, 7.764, 16.881], [6.615, 5.874, 21.3], [3.1, 0.94, 19.153], [10.043, 9.907, 17.797], [0.014, 3.423, 16.123], [4.862, 4.762, 21.01], [6.611, 7.246, 22.769], [6.614, 1.994, 22.763], [3.1, 3.413, 18.315], [1.291, 9.179, 18.543], [4.861, 7.287, 20.814], [2.971, 7.803, 17.239], [4.862, 2.036, 20.81], [10.111, 1.993, 22.768], [1.364, 10.011, 21.009], [3.114, 0.625, 21.294], [1.361, 7.289, 20.819], [1.332, 5.475, 17.166], [6.59, 9.919, 17.55], [8.366, 8.539, 22.4], [0.548, 1.709, 15.316], [3.113, 9.687, 22.822], [1.361, 2.038, 20.812], [4.863, 3.286, 22.395], [10.116, 9.686, 22.825], [10.112, 7.244, 22.778], [1.351, 7.152, 18.581], [10.114, 5.876, 21.303], [1.302, 2.387, 18.776], [1.363, 3.289, 22.398], [6.616, 0.623, 21.294], [3.113, 5.877, 21.302], [6.404, 8.28, 14.717], [10.31, 7.728, 17.113], [4.981, 0.884, 17.146], [4.29, 8.779, 15.067], [8.364, 2.272, 18.699], [4.924, 7.058, 18.387], [4.936, 2.211, 18.669], [6.614, 4.435, 22.823], [6.611, 3.231, 18.449], [8.484, 0.946, 17.108], [10.079, 3.327, 18.795], [10.029, 0.808, 19.257], [10.114, 4.434, 22.825], [3.414, 6.84, 15.473], [3.112, 4.435, 22.825], [10.18, 5.826, 15.002], [8.565, 0.311, 15.506], [1.074, 1.094, 17.263], [2.558, 3.59, 13.458], [4.902, 9.086, 18.443], [1.789, 7.77, 14.637], [3.246, 4.895, 14.186], [3.87, 10.124, 10.862], [3.009, 8.918, 11.432], [3.123, 10.067, 17.384], [5.137, 6.536, 14.302], [8.698, 5.98, 14.339], [4.207, 5.644, 16.983], [3.066, 4.941, 17.874], [2.802, 9.846, 13.587], [9.927, 9.836, 15.775], [9.763, 0.403, 12.957], [9.385, 1.114, 14.306]]}, "structure_after_r2SCAN": {"cell_angstrom": [10.5, 10.5, 28.0], "elements": "O Si O O O O Si O O O Si O O Si O O Si Si Si O O Si O O O Si Si O Si O O O Si O O Si Si O O Si O Si O Si O O O O Si Si O O Si O O Si O O Si O O O O O O O Si O O O Si O O O Hf O O O O O Hf O O Hf O O Hf O O O Hf O O O Hf O O O Hf O Hf O O O O O O O O O O O Hf O O Hf Hf Hf O O Hf O O Hf Hf Hf Hf Hf Hf Hf O O O Hf Hf Hf O O O O O O Hf O O Be O Be O O O Be O Ce O Be O Be Ce O Be O", "tags": "010010001011001101110100101100110100100110001000000100100001011101101111112212221112112212212112212111222112122222112122222121222111111121111212111111111111111111", "positions_angstrom": [[7.891, 5.193, 6.313], [9.358, 1.873, 10.358], [6.822, 0.282, 8.043], [1.609, 0.13, 7.994], [1.806, 1.6, 10.287], [0.536, 1.276, 5.872], [8.693, 3.921, 6.978], [8.406, 7.182, 8.015], [8.635, 8.055, 11.921], [0.491, 7.145, 7.907], [8.976, 4.622, 10.088], [7.841, 1.866, 9.826], [2.058, 3.404, 5.363], [9.74, 7.282, 8.953], [9.713, 6.078, 10.061], [6.999, 8.886, 10.004], [4.563, 2.6, 8.252], [2.472, 7.49, 11.341], [4.279, 5.598, 13.196], [7.549, 4.661, 10.817], [5.439, 8.671, 7.746], [10.118, 8.532, 11.541], [3.94, 5.146, 5.225], [1.858, 6.798, 5.634], [5.409, 4.677, 12.546], [4.308, 0.776, 5.923], [6.837, 5.347, 12.08], [0.915, 7.551, 11.788], [6.03, 9.64, 8.897], [7.02, 7.79, 5.84], [6.366, 9.146, 12.723], [3.636, 0.919, 11.891], [7.302, 1.797, 8.309], [10.038, 8.626, 9.893], [4.41, 7.724, 5.479], [0.564, 7.515, 6.311], [10.146, 5.26, 16.293], [9.622, 7.086, 5.683], [4.414, 2.258, 5.175], [3.117, 2.254, 11.031], [-0.122, 9.529, 12.942], [1.221, 1.483, 8.796], [6.127, 2.892, 8.35], [3.434, 6.524, 5.961], [2.866, 3.5, 11.971], [3.928, 3.719, 7.297], [5.436, 10.142, 5.566], [4.317, 1.161, 7.515], [8.194, 6.815, 6.434], [3.628, 3.622, 5.708], [8.135, 2.38, 7.025], [4.94, 5.431, 9.723], [0.884, 2.815, 6.293], [3.536, 6.479, 7.57], [10.134, 1.403, 9.018], [1.424, 10.497, 6.372], [8.848, 4.271, 8.538], [2.868, 0.084, 5.635], [5.616, 8.594, 6.13], [9.812, 3.401, 10.767], [0.703, 9.109, 6.053], [6.395, 6.848, 11.634], [9.522, 0.819, 11.516], [4.823, 10.166, 9.788], [10.112, 3.799, 6.204], [4.024, 2.614, 9.757], [3.824, 6.219, 9.082], [1.507, 2.741, 7.809], [3.372, 6.563, 12.26], [8.701, 5.657, 16.969], [7.06, 8.304, 11.518], [2.635, 7.013, 9.82], [7.817, 5.329, 13.341], [6.355, 6.491, 18.978], [9.826, 0.921, 21.165], [8.078, 10.305, 20.878], [1.802, 0.26, 15.2], [6.326, 9.983, 22.69], [8.077, 7.581, 20.686], [8.073, 2.331, 20.678], [10.113, 8.252, 14.945], [8.018, 9.202, 18.141], [6.867, 10.223, 15.417], [4.575, 8.835, 22.267], [9.84, 6.613, 19.122], [8.121, 7.705, 14.625], [1.074, 8.837, 22.27], [1.074, 5.058, 20.88], [6.381, 1.042, 19.032], [4.575, 10.306, 20.875], [8.074, 3.582, 22.264], [1.557, 2.583, 13.996], [8.076, 5.056, 20.878], [2.783, 6.341, 19.03], [8.129, 7.119, 18.227], [2.826, 2.29, 22.634], [2.83, 7.541, 22.643], [6.023, 8.024, 16.747], [6.325, 6.17, 21.169], [2.811, 1.222, 19.027], [9.763, 10.171, 17.658], [-0.231, 3.689, 15.948], [4.573, 5.058, 20.879], [6.322, 7.542, 22.638], [6.324, 2.29, 22.632], [2.811, 3.686, 18.202], [1.032, 9.471, 18.42], [4.571, 7.582, 20.683], [2.734, 8.082, 17.105], [4.573, 2.332, 20.678], [9.822, 2.289, 22.637], [1.074, 10.307, 20.877], [2.825, 0.921, 21.163], [1.072, 7.584, 20.688], [1.084, 5.723, 17.056], [6.302, 10.199, 17.423], [8.076, 8.834, 22.269], [0.239, 1.937, 15.185], [2.824, 9.983, 22.69], [1.072, 2.334, 20.68], [4.574, 3.582, 22.264], [9.827, 9.981, 22.694], [9.822, 7.539, 22.646], [1.064, 7.437, 18.441], [9.824, 6.172, 21.172], [0.998, 2.666, 18.645], [1.073, 3.584, 22.266], [6.327, 0.919, 21.162], [2.824, 6.172, 21.171], [6.206, 8.465, 14.622], [10.08, 8.032, 16.971], [4.69, 1.157, 17.028], [4.052, 8.994, 14.852], [8.072, 2.539, 18.566], [4.641, 7.332, 18.286], [4.644, 2.503, 18.535], [6.324, 4.73, 22.692], [6.32, 3.505, 18.324], [8.21, 1.223, 16.958], [9.78, 3.6, 18.634], [9.744, 1.083, 19.119], [9.824, 4.73, 22.694], [3.202, 7.047, 15.367], [2.823, 4.73, 22.694], [10.018, 6.109, 14.865], [8.267, 0.566, 15.378], [0.794, 1.369, 17.126], [2.421, 3.687, 13.407], [4.639, 9.364, 18.327], [1.589, 7.966, 14.55], [3.117, 4.955, 14.163], [3.942, 10.189, 10.94], [3.04, 9.015, 11.522], [2.831, 10.339, 17.3], [4.969, 6.69, 14.261], [8.515, 6.201, 14.284], [3.929, 5.89, 16.895], [2.758, 5.217, 17.764], [2.583, 10.029, 13.532], [9.658, 10.116, 15.643], [9.51, 0.462, 12.928], [9.074, 1.33, 14.144]]}, "run_times": ["melt and quench of 2 cells with the learned potential PET-MAD, 64 runs (162 atoms): 1,854 to 4,591 s each on 4 vCPUs (AMD EPYC, Intel Xeon).", "r²SCAN relaxation, 128 runs (162 atoms): 320 to 6,192 s each on 16 vCPUs (AMD EPYC, Intel Xeon).", "HSE06 single point, 4 runs (162 atoms): 455 to 1,738 s each on 16 vCPUs (AMD EPYC, Intel Xeon)."]}